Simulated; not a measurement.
{"formula": "HfPdAu", "space_group": "P4/nmm", "property": "Mössbauer parameters", "of": {"nucleus": "197Au"}, "method": {"name": "r²SCAN", "program": "dft", "known_error": "Those of linear gold(I) were 11 to 38% too small, and those of square-planar gold(III) up to 1.9 mm/s off, most of all where the measured one is near zero."}, "notes": ["Spin–orbit coupling is left out, which can move the gradients at and beside Hf and Au. In our tests it moved some heavy elements' by next to nothing, and Bi's in Bi₂Se₃ by over half.", "The line was fitted to shifts from −1.47 to +2.45 mm/s, so one outside that range may be further off."], "values": {"sites": {"Au": {"isomer_shift_mm_per_s": null, "quadrupole_splitting_mm_per_s": -2.12, "Vzz_1e21_V_per_m2": -20.0, "asymmetry": 0, "Vzz_axis": "along c (along its bonds to Hf and Pd)"}}}, "structure": {"origin_choice": 2, "cell": {"a": 3.491, "c": 8.649}, "sites": [["Hf", "2c", 0.25, 0.25, 0.2388], ["Pd", "2c", 0.25, 0.25, 0.9135], ["Au", "2c", 0.25, 0.25, 0.588]], "relaxed_in": "r²SCAN", "starting_structure": "a calculated one from the Open Quantum Materials Database"}, "ground_state": {"method": "r²SCAN", "program": "dft", "energy_above_hull_meV_per_atom": 19, "magnetic_order": "none"}, "notes_on_the_results": {"notes": ["The parameters are for atoms at rest. Velocities are for the γ ray of 77.3 keV. The splitting has the sign of eQVzz, for the ground level's tabulated quadrupole moment Q of +547 mb (Stone, IAEA, INDC(NDS)-0833, 2021).", "At Au the isomer shift comes out as +4.27 mm/s.", "By Löwdin's projections in the DFT code, Au's d orbitals hold 9.56 electrons, and dxy + dx²−y² − (dxz + dyz)/2 − dz² is +0.03, with z along the axis of Vzz. These counts move charge from anions to cations, so they compare only between sites with like neighbours, and to about 0.03 electron. A positive imbalance makes Vzz more positive, but uneven p orbitals, which aren't counted, often outweigh it.", "The isomer shift is against a source in Pt, from the density at the nucleus by a straight line that is fitted to the measured shifts of 12 sites. It misses those by nearly a fifth of their range, so the shift isn't given as a value.", "The remaining notes are on the crystal's structure and ground state.", "The crystal lies 19 meV per atom above another structure of this formula, one from OQMD in space group I4mm."]}, "run_times": {"this_property": ["r²SCAN single point with electric field gradients (6 atoms, 3,888 k-points): 3.3 min on 4 vCPUs (Intel Xeon).", "r²SCAN single point with electric field gradients on a coarser k-mesh as a check (6 atoms, 1,620 k-points): 22 s on 4 vCPUs (Intel Xeon).", "r²SCAN single point (6 atoms, 784 k-points): 27 s on 4 vCPUs (AMD EPYC).", "Together these used 16 vCPU-minutes."]}}